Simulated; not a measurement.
{"formula": "SnO2", "space_group": "P4_2/mnm", "property": "core-level binding energy in X-ray photoemission", "of": {"line": "Sn 3d5/2"}, "method": {"name": "HSE06 without the valence electrons' spin–orbit coupling, with a core electron taken out of one atom in a supercell of 48 atoms, and the valence electrons relaxed (ΔSCF)", "program": "dft", "known_error": "In our tests without moments, this calculation in HSE06 put 15 measured lines of elements past Ti too low by 0.4 to 2.8 eV, so only differences between one element's crystals should be set against measurements."}, "notes": ["The hole leaves the supercell charged. The DFT code adds 0.61 eV for its periodic images, with the electrons' permittivity of 4.0 to 4.3 that it gives in r²SCAN.", "Counted from the valence band's top, an energy tells as much of that top as of the atom's charge, and a spectrum that is counted from the Fermi level would lie higher.", "The energies are the calculation's own, with no measured line to set their scale. In the supercell, the DFT code's search for a lower state of the electrons was off. Satellites, vibrations and surfaces are left out.", "The remaining notes are on the crystal's structure and ground state.", "The gap of an oxide of Zn, Cd, In or tetravalent Sn in r²SCAN is often half the real one."], "structure": {"cell": {"a": 4.76, "c": 3.201}, "sites": [["Sn", "2a", 0, 0, 0], ["O", "4f", 0.3059, 0.3059, 0]], "relaxed_in": "r²SCAN", "starting_structure": "a calculated one from the Materials Project"}, "values": {"binding_energy_from_the_valence_band_top_eV": 481.07, "counted_from": "the valence band's top"}, "ground_state": {"method": "r²SCAN", "program": "dft", "energy_above_hull_meV_per_atom": 0, "magnetic_order": "none"}, "notes_on_the_results": {"notes": ["The same calculation in plain r²SCAN gives 484.37 eV. Part of that difference is the core's own, and alike in all of the element's crystals.", "The remaining notes are on the crystal's structure and ground state.", "The crystal's relaxation began in space group Pnnm with 6 atoms in the primitive cell, and ended within 0.03 Å of the higher symmetry of space group P4_2/mnm."]}, "run_times": {"this_property": ["HSE06 single point (6 atoms, 128 k-points): 11 s on 16 vCPUs (AMD EPYC).", "r²SCAN DFPT permittivity and Born charges with their ground state (6 atoms, 250 k-points, 360-point k-mesh for the field's response in a reduced basis): 38 s on 16 vCPUs (AMD EPYC).", "pydefect, image-charge correction: 2 s on 4 vCPUs (AMD EPYC).", "HSE06 ΔSCF core-level binding energy from a ground state and a spin-polarised core-hole run (48 atoms, 16 k-points): 10 min on 16 vCPUs (AMD EPYC).", "r²SCAN single point (6 atoms, 128 k-points): 2 s on 4 vCPUs (AMD EPYC).", "r²SCAN ΔSCF core-level binding energy from a ground state and a spin-polarised core-hole run (48 atoms, 16 k-points): 42 s on 16 vCPUs (Intel Xeon).", "Together these used 3.2 vCPU-hours."]}}